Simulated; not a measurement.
{"formula": "C4H6ClN3Zn", "space_group": "P2_1/c", "property": "electric field gradients and quadrupole couplings", "method": {"name": "r²SCAN+rVV10", "program": "dft", "known_error": "In our tests on 74 crystals, 83 quadrupole couplings of various elements lay typically 10% from the measured ones, and within 25% four times in five, though small ones can be far off."}, "notes": ["The gradients are for atoms at rest. Vzz is the tensor's principal value of largest size. A coupling is the size of eQVzz/h, for the isotope's tabulated quadrupole moment Q (Stone, IAEA, INDC(NDS)-0833, 2021). A site's number counts its element's sites in the structure's order.", "Our tests had no ²H, and no ¹⁴N in a molecule. Where water or a CH₃, NH₃ or NH₄ group turns, a measured coupling is an average, and can be far smaller.", "The remaining notes are on the crystal's structure and ground state.", "The gap in r²SCAN+rVV10 is typically 20 to 30% too narrow, by our tests."], "caution": "Some of these results are doubtful; see the notes after them.", "structure": {"cell": {"a": 7.356, "b": 9.218, "c": 9.758, "beta": 99.49}, "sites": [["Zn", "4e", 0.1945, 0.0575, 0.139], ["C", "4e", 0.0156, 0.6964, 0.7566], ["C", "4e", 0.1547, 0.6951, 0.8849], ["C", "4e", 0.2158, 0.2507, 0.8985], ["C", "4e", 0.3801, 0.1786, 0.4774], ["N", "4e", 0.0182, 0.6062, 0.6513], ["N", "4e", 0.1289, 0.2112, 0.2703], ["N", "4e", 0.1298, 0.1411, 0.9479], ["H", "4e", 0.2058, 0.6954, 0.4114], ["H", "4e", 0.097, 0.6526, 0.9731], ["H", "4e", 0.2714, 0.6284, 0.8686], ["H", "4e", 0.3432, 0.0788, 0.5266], ["H", "4e", 0.4457, 0.2511, 0.5589], ["H", "4e", 0.477, 0.1516, 0.4081], ["Cl", "4e", 0.4845, 0.5144, 0.6896]], "relaxed_in": "r²SCAN+rVV10", "starting_structure": "a measured one from the Crystallography Open Database"}, "values": {"sites": {"Zn": {"Vzz_1e21_V_per_m2": -0.92, "asymmetry": 0.6, "isotope": "67Zn", "quadrupole_coupling_size_MHz": 2.71, "highest_NQR_line_MHz": 0.767}, "C1": {"Vzz_1e21_V_per_m2": -2.03, "asymmetry": 0.79}, "C2": {"Vzz_1e21_V_per_m2": 1.19, "asymmetry": 0.54}, "C3": {"Vzz_1e21_V_per_m2": -2.32, "asymmetry": 0.78}, "C4": {"Vzz_1e21_V_per_m2": 1.34, "asymmetry": 0.49}, "N1": {"Vzz_1e21_V_per_m2": 6.91, "asymmetry": 0.4, "isotope": "14N", "quadrupole_coupling_size_MHz": 3.41, "highest_NQR_line_MHz": 2.9}, "N2": {"Vzz_1e21_V_per_m2": 3.93, "asymmetry": 0.85, "isotope": "14N", "quadrupole_coupling_size_MHz": 1.94, "highest_NQR_line_MHz": 1.87}, "N3": {"Vzz_1e21_V_per_m2": 7.08, "asymmetry": 0.32, "isotope": "14N", "quadrupole_coupling_size_MHz": 3.5, "highest_NQR_line_MHz": 2.9}, "H1": {"Vzz_1e21_V_per_m2": 2.74, "asymmetry": 0.04, "isotope": "2H", "quadrupole_coupling_size_MHz": 0.189, "highest_NQR_line_MHz": 0.144}, "H2": {"Vzz_1e21_V_per_m2": 2.8, "asymmetry": 0.03, "isotope": "2H", "quadrupole_coupling_size_MHz": 0.193, "highest_NQR_line_MHz": 0.146}, "H3": {"Vzz_1e21_V_per_m2": 2.73, "asymmetry": 0.05, "isotope": "2H", "quadrupole_coupling_size_MHz": 0.189, "highest_NQR_line_MHz": 0.144}, "H4": {"Vzz_1e21_V_per_m2": 2.78, "asymmetry": 0.04, "isotope": "2H", "quadrupole_coupling_size_MHz": 0.192, "highest_NQR_line_MHz": 0.146}, "H5": {"Vzz_1e21_V_per_m2": 2.73, "asymmetry": 0.07, "isotope": "2H", "quadrupole_coupling_size_MHz": 0.189, "highest_NQR_line_MHz": 0.145}, "H6": {"Vzz_1e21_V_per_m2": 2.74, "asymmetry": 0.05, "isotope": "2H", "quadrupole_coupling_size_MHz": 0.189, "highest_NQR_line_MHz": 0.144}, "Cl": {"Vzz_1e21_V_per_m2": 12.6, "asymmetry": 0.14, "Vzz_axis": "towards a neighbouring Zn", "isotope": "35Cl", "quadrupole_coupling_size_MHz": 24.9, "highest_NQR_line_MHz": 12.5}}}, "ground_state": {"method": "r²SCAN+rVV10", "program": "dft", "energy_above_hull_meV_per_atom": 124, "magnetic_order": "none"}, "notes_on_the_results": {"notes": ["Among the atoms of Cl, Vzz lies along 2 different directions.", "By Löwdin's projections, Cl's p orbital along the axis of Vzz holds 1.80 electrons, and the two across it 1.95 each on average. These counts move charge from anions to cations, so they compare only between sites with like neighbours, and to about 0.03 electron. In our tests an imbalance of under 0.2 electron followed the gradient poorly.", "Where the asymmetry is near 1, Vzz's sign and axis say little."]}, "run_times": {"this_property": ["r²SCAN+rVV10 single point with electric field gradients (60 atoms, 60 k-points): 23 s on 16 vCPUs (AMD EPYC).", "r²SCAN+rVV10 single point (60 atoms, 60 k-points): 27 s on 16 vCPUs (AMD EPYC).", "Together these used 13 vCPU-minutes."]}}